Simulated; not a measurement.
{"formula": "NiV2Se4", "space_group": "P-3m1", "property": "band gap and magnetic moments under pressure", "method": {"name": "r²SCAN+rVV10, from cells of slightly less and more volume with the shape and atoms relaxed, at 0 K", "program": "dft", "known_error": "In our tests of r²SCAN on nine mostly stiff crystals without moments, the gap's dE/d ln V was on average 1.0 eV from the measured one and its dE/dP 7 meV per GPa, though a soft crystal's error per GPa can be many times that, and those tests say nothing of a magnet's slopes."}, "notes": ["Its molecules, chains or layers are only weakly bound to one another, so the modulus, and any slope per GPa, is rough.", "The remaining notes are on the crystal's structure and ground state.", "r²SCAN's large moments can open a gap in a chalcogenide or pnictide of Fe, Co or Ni that is really a metal, as FeSe is, though a real gap may also be over twice as wide.", "r²SCAN+rVV10 can choose the wrong magnetic order, or give one to a crystal that really has none."], "caution": "The crystal's structure or ground state is in some doubt; see the notes after the results.", "structure": {"cell": {"a": 3.619, "c": 11.705}, "sites": [["Ni", "1a", 0, 0, 0], ["V", "2c", 0, 0, 0.256], ["Se", "2d", "1/3", "2/3", 0.1173], ["Se", "2d", "1/3", "2/3", 0.6291]], "relaxed_in": "r²SCAN+rVV10", "starting_structure": "a calculated one from the Materials Project"}, "values": {"gap_slope_with_pressure_meV_per_GPa": -33.4, "gap_slope_with_log_volume_eV": 1.53, "least_direct_gap_slope_with_log_volume_eV": 1.33, "log_moment_slope_with_log_volume": 0.45, "hydrostatic_bulk_modulus_GPa": 45.7}, "ground_state": {"method": "r²SCAN+rVV10", "program": "dft", "energy_above_hull_meV_per_atom": 69, "band_gap_eV": 0.16, "magnetic_order": "antiferromagnetic", "kind_of_order_is_decided_in_this_method": false}, "notes_on_the_results": {"notes": ["With 1% less and more volume (steps of 0.01 in ln V), and the shape and atoms relaxed, in the same magnetic order, the pressure changes by +0.48 and −0.43 GPa, which is a bulk modulus of 45.7 GPa. Each 1% of volume changes a by 0.22% and c by 0.55%.", "The r²SCAN+rVV10 gap changes by −16 meV when squeezed and by +15 meV when stretched, so dE/d ln V is 1.53 eV and dE/dP is −33.4 meV per GPa.", "The least direct gap changes by −14 meV when squeezed and by +13 meV when stretched, so its dE/d ln V is 1.33 eV and its dE/dP is −29.1 meV per GPa.", "The integral of the spin density's size, which is 0.83 μB per atom, changes by −0.46% when squeezed and by +0.44% when stretched, so d ln m/d ln V is 0.45.", "The remaining notes are on the crystal's structure and ground state.", "The crystal's relaxation began in space group C2/m with 7 atoms in the primitive cell, and ended within 0.03 Å of the higher symmetry of space group P-3m1.", "Another structure of this formula, a measured one (COD 4344328) in space group C2/m, lies 51 meV per atom below the crystal.", "The magnetic order is undecided, since the lowest states are too close to rank with confidence."]}, "run_times": {"this_property": ["r²SCAN+rVV10 relaxation in a fixed cell, 9 runs (14 atoms, 160 k-points, spin-polarised): from 22 s (1 step) to 5.9 min (4 steps) on 16 vCPUs, summing to 17 min.", "r²SCAN+rVV10 single point with band energies, 3 runs (14 atoms, 160 k-points, bands at 140 k-points, spin-polarised): 62 to 74 s each on 16 vCPUs (Intel Xeon), summing to 3.3 min.", "Together these used 5.5 vCPU-hours."]}}